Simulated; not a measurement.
{"material": "amorphous SiO₂/largely crystalline HfO₂ with an oxide layer of 75% Li and 25% Sr", "family": "dipole layers between amorphous silica and largely crystalline hafnia", "design": {"dopant": "Sr", "codopant": "Li", "share": 75}, "added_cations_1e14_per_cm2": {"Li": 5.44, "Sr": 1.81}, "method": "Learned potentials made this structure. NEP89 quenched the two films, and PET-MAD relaxed them, and then, with every mass set to 25 u, melted the middle of the stack at 5000 K, held it at 3200 K for 4.5 ps, cooled it to 1400 K in 9 ps and then to 100 K, and relaxed it. r²SCAN at 500 eV (PAW, Γ point, dipole correction) then relaxed it for up to 12 steps, towards 0.12 eV/Å. Atoms tagged 0 stayed where the potentials put them, and those tagged 2 moved as one body. The undoped stacks' and crystalline oxides' values were calculated beforehand in the DFT code, with the same PAW files. A threshold shift is the vacuum step of a blank, which is the same stack with a layer of HfO₂, less this stack's.", "check_against_measurements": "This method missed its check: for six elements, differences between mean shifts were 0.32 V off, where 0.25 was allowed and predicting no change gives 0.44. That supports a large change's direction, and not its size. The other quantities are unchecked. No measured shift was compared for Li. Measured with Sr alone, in other stacks: the most negative of five caps of unknown dose (Kirsch et al., Applied Physics Letters, 2008), whose shifts were 0.25 to 0.6 V in size (Sivasubramani et al., VLSI Symposium 2007).", "limits": "There is no silicon channel, gate metal or fixed charge, and the layer was put at the interface by hand. The potentials have no explicit long-range electrostatics. PET-MAD's energies favour large dipoles more than r²SCAN's do, so it probably exaggerates differences between layers. The slab's free faces can set its gap. The melt's height is fixed by an assumed volume for each oxide, which the added thickness mostly repeats.", "note": "This is one small glass. Its step scatters from glass to glass by 0.6 to 1.2 V, depending on the layer, so only the mean of many is a prediction. A state's shares are as the DFT code divides it among the atoms, and another division would give other shares.", "zero_of_the_shifts": "The blank only adds HfO₂ to HfO₂, which should shift nothing, yet its vacuum step lies 0.26 ± 0.05 V from that of the stack with no layer, for an unknown cause. So the zero of these shifts is unsure by about that much, and those from the blank were mostly more negative than the measured ones.", "threshold_shift_of_all_cells_V": {"mean": -1.035, "standard_error": 0.076, "cells": 128, "mean_from_the_stack_with_no_layer": -0.77}, "r2SCAN": {"vacuum_step_hafnia_less_silica_eV": -0.619, "slab_gap_eV": 4.059, "highest_filled_state_shares": {"Si": 0.02, "O": 0.93, "Hf": 0.04, "Sr": 0.0, "Li": 0.02}, "lowest_empty_state_shares": {"Si": 0.14, "O": 0.61, "Hf": 0.11, "Sr": 0.08, "Li": 0.06}, "threshold_shift_V": -0.861, "largest_force_left_eV_per_angstrom": 0.047, "dopants": {"Li": {"effective_coordination_number": 3.17, "oxygen_bond_angstrom": 1.94, "share_of_its_oxygens_on_Si": 0.38, "share_of_its_oxygens_on_Hf": 0.69}, "Sr": {"effective_coordination_number": 4.13, "oxygen_bond_angstrom": 2.475, "share_of_its_oxygens_on_Si": 0.5, "share_of_its_oxygens_on_Hf": 0.62}}, "Si_O_Si_bridges": 44, "oxygens_on_one_Si": 8, "O_O_bonds": 0}, "structure_from_the_learned_potentials": {"cell_angstrom": [10.5, 10.5, 28.0], "elements": "Si O Si O O O O O O Si O O Si O O O Si O O O Si O O O Si O O O O O Si O Si Si Si Si Si Si O O O O O Si Si O O O Si O O Si O Si Si O O Si O Si O O O O Si O O O O O Si O O Hf O O O O O O O O Hf Hf O Hf O O Hf O O O O O O O O O Hf Hf Hf Hf Hf Hf Hf O Hf O O O O O Hf Hf Hf Hf O O O Hf O O O Hf O O O Hf O O O O O Hf Hf O O O O Hf O Hf O O O Sr O O Li Li O Sr Li Li Li O Li", "tags": "0010100110000100011111110000010100001110001101101101011001100100011011102112212211121121212121122212121112211112112122112222112222121221121212211111111111111", "positions_angstrom": [[4.132, 8.754, 5.979], [2.688, 8.373, 5.278], [0.029, 9.343, 12.474], [7.721, 10.191, 6.341], [9.808, 7.858, 12.507], [3.812, 10.216, 6.587], [1.936, 1.716, 6.098], [3.992, 2.73, 10.281], [3.678, 9.955, 14.05], [5.612, 3.394, 6.691], [0.353, 2.418, 8.188], [10.269, 0.332, 6.694], [8.254, 7.881, 8.515], [9.357, 2.577, 10.395], [8.756, 3.938, 7.95], [3.432, 5.638, 8.398], [9.342, 2.672, 8.781], [1.555, 3.341, 10.067], [2.055, 4.258, 12.337], [6.464, 2.571, 10.735], [2.633, 9.613, 10.796], [5.538, 5.02, 10.381], [8.11, 1.823, 12.596], [1.777, 6.042, 10.181], [0.407, 1.832, 6.649], [3.043, 1.366, 8.367], [9.001, 9.326, 8.498], [4.945, 4.82, 6.268], [0.233, 7.231, 5.599], [1.489, 9.039, 11.782], [9.237, 6.753, 6.038], [3.114, 8.256, 9.866], [8.638, 3.799, 6.323], [2.546, 6.866, 9.023], [3.883, 5.871, 6.843], [1.753, 7.31, 6.125], [1.292, 4.703, 10.982], [6.585, 2.374, 12.338], [2.846, 1.702, 12.922], [9.83, 2.774, 5.822], [2.514, 5.866, 5.947], [5.71, 3.415, 8.296], [0.261, 2.286, 12.57], [1.677, 2.875, 13.169], [7.04, 8.724, 6.122], [6.367, 3.788, 13.093], [0.244, 10.002, 13.952], [8.46, 1.379, 8.303], [5.394, 3.52, 9.908], [9.75, 0.026, 11.603], [4.424, 7.41, 6.868], [9.672, 6.206, 12.765], [5.634, 8.903, 5.317], [6.773, 5.318, 13.55], [9.512, 1.646, 11.769], [9.16, 6.843, 7.66], [8.917, 5.226, 5.61], [2.606, 2.069, 9.775], [7.882, 7.279, 9.931], [3.354, 1.25, 6.799], [6.888, 8.104, 7.643], [10.286, 5.284, 11.46], [7.098, 3.296, 6.026], [4.581, 2.198, 6.287], [8.854, 0.055, 7.453], [5.481, 1.293, 12.922], [2.065, 0.616, 10.388], [1.863, 7.658, 7.744], [8.052, 5.818, 12.568], [5.612, 6.423, 13.348], [4.026, 0.55, 12.892], [8.114, 7.74, 5.375], [9.282, 1.531, 22.668], [6.791, 1.477, 17.406], [8.143, 3.095, 16.999], [6.473, 1.529, 22.718], [9.283, 5.033, 22.666], [8.158, 8.621, 19.068], [1.543, 3.28, 20.907], [4.038, 8.53, 22.669], [5.753, 10.229, 16.928], [8.409, 5.087, 18.774], [1.803, 7.973, 17.48], [0.077, 10.278, 22.295], [5.68, 3.189, 16.864], [4.311, 3.341, 18.586], [4.033, 1.536, 22.664], [5.619, 4.964, 18.668], [7.91, 1.53, 21.195], [3.144, 9.486, 16.888], [4.074, 6.779, 20.709], [5.472, 8.534, 18.846], [9.289, 8.532, 22.669], [5.374, 1.476, 18.785], [0.49, 0.191, 16.737], [4.03, 5.033, 22.67], [6.472, 5.029, 22.72], [4.068, 3.287, 20.709], [6.92, 4.841, 17.019], [5.327, 6.78, 22.295], [6.96, 8.596, 17.434], [2.662, 5.031, 21.193], [9.397, 3.186, 18.563], [9.471, 6.939, 18.526], [4.472, 6.662, 18.64], [6.793, 3.28, 20.906], [0.08, 6.78, 22.291], [1.567, 3.276, 14.684], [8.275, 10.357, 16.961], [8.089, 1.492, 19.024], [0.133, 1.56, 18.887], [9.319, 3.279, 20.712], [1.946, 10.128, 15.224], [1.611, 1.966, 17.389], [7.91, 5.03, 21.195], [4.23, 10.166, 18.496], [9.322, 10.279, 20.711], [1.223, 5.031, 22.716], [0.352, 3.588, 17.314], [9.65, 10.359, 18.512], [1.223, 1.529, 22.722], [6.479, 8.532, 22.721], [6.796, 10.279, 20.903], [5.322, 3.28, 22.293], [7.201, 5.17, 15.101], [3.248, 6.615, 17.079], [6.798, 6.782, 20.908], [5.33, 10.278, 22.293], [1.546, 10.281, 20.907], [4.073, 10.277, 20.712], [0.533, 6.335, 17.51], [9.323, 6.782, 20.709], [2.987, 3.483, 17.182], [2.665, 8.531, 21.195], [2.659, 1.531, 21.196], [2.865, 1.437, 18.945], [3.076, 5.059, 19.18], [1.549, 6.782, 20.901], [1.509, 8.143, 15.502], [0.073, 3.279, 22.295], [0.197, 8.644, 18.636], [7.914, 8.53, 21.196], [1.229, 8.529, 22.718], [2.96, 8.454, 19.13], [10.206, 5.786, 14.182], [5.708, 7.202, 10.97], [4.024, 10.038, 11.556], [8.525, 7.344, 16.841], [9.57, 10.46, 15.476], [8.344, 5.554, 10.517], [5.922, 6.869, 16.943], [4.239, 7.587, 15.058], [3.311, 2.984, 15.434], [10.309, 7.022, 15.542], [1.942, 5.004, 17.603], [2.741, 1.289, 15.896], [0.208, 4.328, 15.318]]}, "structure_after_r2SCAN": {"cell_angstrom": [10.5, 10.5, 28.0], "elements": "Si O Si O O O O O O Si O O Si O O O Si O O O Si O O O Si O O O O O Si O Si Si Si Si Si Si O O O O O Si Si O O O Si O O Si O Si Si O O Si O Si O O O O Si O O O O O Si O O Hf O O O O O O O O Hf Hf O Hf O O Hf O O O O O O O O O Hf Hf Hf Hf Hf Hf Hf O Hf O O O O O Hf Hf Hf Hf O O O Hf O O O Hf O O O Hf O O O O O Hf Hf O O O O Hf O Hf O O O Sr O O Li Li O Sr Li Li Li O Li", "tags": "0010100110000100011111110000010100001110001101101101011001100100011011102112212211121121212121122212121112211112112122112222112222121221121212211111111111111", "positions_angstrom": [[4.132, 8.754, 5.979], [2.688, 8.373, 5.278], [0.251, 9.324, 12.501], [7.721, 10.191, 6.341], [10.02, 7.843, 12.544], [3.812, 10.216, 6.587], [1.936, 1.716, 6.098], [4.099, 2.664, 10.293], [4.008, 9.899, 13.919], [5.612, 3.394, 6.691], [0.353, 2.418, 8.188], [10.269, 0.332, 6.694], [8.254, 7.881, 8.515], [9.468, 2.536, 10.388], [8.756, 3.938, 7.95], [3.432, 5.638, 8.398], [9.342, 2.672, 8.781], [1.66, 3.341, 10.04], [2.269, 4.201, 12.303], [6.611, 2.634, 10.682], [2.757, 9.614, 10.734], [5.53, 5.028, 10.382], [8.27, 1.822, 12.565], [1.843, 6.053, 10.213], [0.407, 1.832, 6.649], [3.043, 1.366, 8.367], [9.001, 9.326, 8.498], [4.945, 4.82, 6.268], [0.233, 7.231, 5.599], [1.663, 9.0, 11.74], [9.237, 6.753, 6.038], [3.186, 8.256, 9.798], [8.638, 3.799, 6.323], [2.546, 6.866, 9.023], [3.883, 5.871, 6.843], [1.753, 7.31, 6.125], [1.438, 4.674, 10.999], [6.767, 2.402, 12.277], [3.02, 1.624, 12.847], [9.83, 2.774, 5.822], [2.514, 5.866, 5.947], [5.71, 3.415, 8.296], [0.439, 2.281, 12.542], [1.881, 2.816, 13.134], [7.04, 8.724, 6.122], [6.556, 3.797, 13.06], [0.577, 9.967, 13.955], [8.46, 1.379, 8.303], [5.453, 3.527, 9.91], [9.92, -0.002, 11.663], [4.424, 7.41, 6.868], [9.912, 6.189, 12.819], [5.634, 8.903, 5.317], [7.009, 5.311, 13.526], [9.68, 1.624, 11.765], [9.16, 6.843, 7.66], [8.917, 5.226, 5.61], [2.69, 2.056, 9.788], [7.897, 7.291, 9.938], [3.354, 1.25, 6.799], [6.888, 8.104, 7.643], [10.458, 5.234, 11.517], [7.098, 3.296, 6.026], [4.581, 2.198, 6.287], [8.854, 0.055, 7.453], [5.676, 1.293, 12.814], [2.134, 0.608, 10.393], [1.863, 7.658, 7.744], [8.306, 5.799, 12.592], [5.866, 6.422, 13.291], [4.244, 0.523, 12.776], [8.114, 7.74, 5.375], [9.9, 1.544, 22.614], [7.345, 1.494, 17.362], [8.707, 3.132, 16.945], [7.091, 1.542, 22.664], [9.901, 5.046, 22.612], [8.736, 8.636, 19.014], [2.161, 3.293, 20.853], [4.656, 8.542, 22.615], [6.275, 10.245, 16.873], [8.984, 5.102, 18.756], [2.356, 7.963, 17.458], [0.695, 10.291, 22.241], [6.24, 3.195, 16.85], [4.865, 3.345, 18.511], [4.651, 1.549, 22.61], [6.191, 4.973, 18.628], [8.528, 1.543, 21.142], [3.618, 9.537, 16.84], [4.692, 6.792, 20.656], [6.048, 8.572, 18.805], [9.907, 8.544, 22.615], [5.953, 1.477, 18.747], [0.962, 0.245, 16.673], [4.648, 5.046, 22.616], [7.09, 5.042, 22.666], [4.686, 3.3, 20.656], [7.457, 4.86, 17.0], [5.945, 6.793, 22.241], [7.511, 8.617, 17.398], [3.28, 5.044, 21.14], [9.963, 3.204, 18.517], [10.028, 6.951, 18.482], [5.049, 6.681, 18.591], [7.411, 3.293, 20.852], [0.698, 6.793, 22.237], [1.838, 3.2, 14.654], [8.798, 10.359, 16.914], [8.672, 1.503, 18.961], [0.709, 1.576, 18.837], [9.937, 3.292, 20.658], [2.353, 10.131, 15.193], [2.162, 1.984, 17.329], [8.528, 5.043, 21.141], [4.788, 10.186, 18.429], [9.94, 10.292, 20.657], [1.841, 5.044, 22.663], [0.924, 3.628, 17.304], [10.209, 10.385, 18.456], [1.841, 1.542, 22.668], [7.097, 8.544, 22.667], [7.414, 10.292, 20.849], [5.94, 3.293, 22.239], [7.473, 5.164, 15.055], [3.805, 6.624, 17.039], [7.416, 6.794, 20.855], [5.948, 10.291, 22.24], [2.164, 10.294, 20.853], [4.691, 10.29, 20.658], [1.086, 6.329, 17.487], [9.941, 6.794, 20.655], [3.547, 3.483, 17.079], [3.283, 8.544, 21.141], [3.277, 1.544, 21.142], [3.45, 1.465, 18.868], [3.658, 5.061, 19.113], [2.167, 6.795, 20.847], [2.003, 8.141, 15.484], [0.691, 3.292, 22.241], [0.757, 8.67, 18.566], [8.533, 8.543, 21.142], [1.848, 8.542, 22.664], [3.551, 8.452, 19.071], [10.522, 5.787, 14.209], [5.699, 7.224, 10.949], [4.188, 10.049, 11.413], [9.055, 7.312, 16.802], [10.007, 10.522, 15.455], [8.491, 5.653, 10.598], [6.465, 6.892, 16.934], [4.714, 7.632, 15.051], [3.682, 3.005, 15.286], [10.793, 7.052, 15.532], [2.504, 5.002, 17.558], [3.218, 1.295, 15.778], [0.603, 4.352, 15.364]]}, "run_times": ["melt and quench of 2 cells with the learned potential PET-MAD, 64 runs (157 atoms): 3,216 to 5,076 s each on 4 vCPUs (AMD EPYC).", "r²SCAN relaxation, 128 runs (157 atoms): 80 to 782 s each on 16 vCPUs (AMD EPYC, Intel Xeon).", "HSE06 single point, 4 runs (157 atoms): 375 to 654 s each on 16 vCPUs (AMD EPYC)."]}